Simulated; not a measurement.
{"formula": "Mn2Ni5As3", "space_group": "Cmc2_1", "property": "Bader charges", "method": {"name": "r²SCAN, with Bader's analysis of the density", "program": "our DFT code", "known_error": "In our tests on over 100 crystals, our DFT code's and VASP's mean charges of an element differed by 0.01 e in the median, and by about 0.3 e at most, in perchlorates, where our DFT code's match a calculation with all the electrons."}, "notes": ["Sites are numbered by element in the order of the structure's list, and are given only where an element's atoms differ by 0.05 e or more.", "A Bader charge is not an oxidation state: in a salt it's usually smaller, and in an alloy it also counts how the atoms share the space.", "Our own script averages the atoms' charges, and gives any maximum of the density on a bond between two like atoms of a non-metal or metalloid to those atoms.", "Electrons between the atoms, as in an electride, count as an atom's unless the density has a maximum there.", "The remaining notes are on the crystal's structure and ground state.", "r²SCAN can give a metal moments that are too large, or that the real one lacks, and can choose the wrong order."], "structure": {"cell": {"a": 3.799, "b": 21.946, "c": 6.214}, "sites": [["Mn", "4a", 0, 0.0187, 0], ["Mn", "4a", 0, 0.3169, 0.1285], ["Ni", "4a", 0, 0.1061, 0.3836], ["Ni", "4a", 0, 0.2022, -0.0315], ["Ni", "4a", 0, 0.2243, 0.391], ["Ni", "4a", 0, 0.3809, 0.5125], ["Ni", "4a", 0, 0.4446, 0.1617], ["As", "4a", 0, 0.1127, 0.7628], ["As", "4a", 0, 0.2876, 0.6935], ["As", "4a", 0, 0.4544, 0.7848]], "relaxed_in": "r²SCAN", "starting_structure": "a calculated one from the Alexandria database"}, "values": {"mean_charges_e": {"Mn": 0.9, "Ni": -0.04, "As": -0.54}, "charges_of_unlike_sites_e": {"Mn1": 0.93, "Mn2": 0.87, "Ni1": 0.09, "Ni2": 0.03, "Ni3": -0.25, "Ni4": 0.04, "Ni5": -0.08, "As1": -0.64, "As2": -0.3, "As3": -0.68}, "mean_basin_volumes_Å3": {"Mn": 11.0, "Ni": 11.7, "As": 16.2}}, "ground_state": {"method": "r²SCAN", "program": "our DFT code", "energy_above_hull_meV_per_atom": 62, "magnetic_order": "ferromagnetic"}, "run_times": {"this_property": ["Our DFT code, r²SCAN single point with Bader charges (20 atoms, 400 k-points, spin-polarised): 4.2 min on 16 vCPUs (AMD EPYC)."]}}